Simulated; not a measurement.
{"formula": "MgAg6Ga", "space_group": "P-1", "property": "electric field gradients and quadrupole couplings", "method": {"name": "r²SCAN", "program": "dft", "known_error": "In our tests on 74 crystals, 83 quadrupole couplings of various elements lay typically 10% from the measured ones, and within 25% four times in five, though small ones can be far off."}, "notes": ["The gradients are for atoms at rest. Vzz is the tensor's principal value of largest size. A coupling is the size of eQVzz/h, for the isotope's tabulated quadrupole moment Q (Stone, IAEA, INDC(NDS)-0833, 2021). A site's number counts its element's sites in the structure's order."], "caution": "Some of these results are doubtful; see the notes after them.", "values": {"sites": {"Mg": {"Vzz_1e21_V_per_m2": 1.66, "asymmetry": 0.08, "isotope": "25Mg", "quadrupole_coupling_size_MHz": 7.98, "highest_NQR_line_MHz": 2.39}, "Ag1": {"Vzz_1e21_V_per_m2": 4.08, "asymmetry": 0.78}, "Ag2": {"Vzz_1e21_V_per_m2": 3.48, "asymmetry": 0.87}, "Ag3": {"Vzz_1e21_V_per_m2": 3.86, "asymmetry": 0.84}, "Ga": {"Vzz_1e21_V_per_m2": 8.04, "asymmetry": 0.1, "Vzz_axis": "at 73° to its shortest bond (to Ag)", "isotope": "69Ga", "quadrupole_coupling_size_MHz": 33.3, "highest_NQR_line_MHz": 16.7}}}, "structure": {"cell": {"a": 5.19, "b": 5.308, "c": 5.27, "alpha": 93.41, "beta": 94.19, "gamma": 94.37}, "sites": [["Mg", "1a", 0, 0, 0], ["Ag", "2i", 0.0547, 0.7517, 0.4557], ["Ag", "2i", 0.2492, 0.551, 0.9361], ["Ag", "2i", 0.4553, 0.0629, 0.7501], ["Ga", "1h", 0.5, 0.5, 0.5]], "relaxed_in": "r²SCAN", "starting_structure": "a calculated one from the Alexandria database"}, "ground_state": {"method": "r²SCAN", "program": "dft", "energy_above_hull_meV_per_atom": 75, "magnetic_order": "none"}, "notes_on_the_results": {"notes": ["By Löwdin's projections, Ga's p orbital along the axis of Vzz holds 0.79 electrons, and the two across it 0.95 each on average. These counts move charge from anions to cations, so they compare only between sites with like neighbours, and to about 0.03 electron. In our tests an imbalance of under 0.2 electron followed the gradient poorly.", "At Mg, Ag1, Ag2 and Ag3, a coarser mesh of k-points may change the gradient by up to a quarter, or by 0.04 × 10²¹ V/m² where it is small.", "Where the asymmetry is near 1, Vzz's sign and axis say little.", "The remaining notes are on the crystal's structure and ground state.", "Another structure of this formula, one from Alexandria in space group P4/mmm, lies 53 meV per atom below the crystal."]}, "run_times": {"this_property": ["r²SCAN single point with electric field gradients, 2 runs (8 atoms): 36 s (1,344 k-points) and 67 s (3,042 k-points) on 16 vCPUs (Intel Xeon).", "r²SCAN single point (8 atoms, 640 k-points): 37 s on 16 vCPUs (Intel Xeon).", "Together these used 37 vCPU-minutes."]}}